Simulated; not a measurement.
{"material": "Pnma Ru₄Si₃(001) on R32 Ni₃S₂(10-11)", "family": "joints between two conductors", "design": {"substrate": "Ni3S2", "film": "Ru4Si3", "fit": 1}, "method": "One abrupt interface between two stoichiometric slabs in vacuum, at 0 K, with the film strained to the substrate. Indices are on the axes of each space group's standard setting. Each crystal was relaxed beforehand in r²SCAN+rVV10 in VASP. The learned potential PET-MAD ranked its faces and endings, and with D3 chose the arrangement, and but for magnetic metals and some other magnets set the film's thinning and inner displacements and each slab's far face, which DFT holds as they are. r²SCAN+rVV10 in our DFT code (PAW, 480 eV, dipole correction) relaxed up to 6 Å on each side of the interface, and the same atoms of each slab alone, for up to three pairs of endings. The values are those of the pair with the highest work of separation less the cost of its two cuts, which is the potential's less what the bare slabs gain in DFT.", "check_against_measurements": {"summary": "The works were compared with published values for 30 pairs. The 6 pairs of solid elements, whose values rest on estimated surface energies, were 0.27 J/m² off (root mean square), but the 24 of a metal on a carbide, nitride or boride, mostly measured as liquid drops and then raised by 28% (the median by which the solid metals' calculated surface energies exceed their liquids' measured surface tensions), were 1.3 J/m² too high on average, and their differences hardly beat predicting none (1.15 against 1.26 J/m²). The work functions of 41 faces, nearly all of elements, were 0.31 eV off, and 0.11 eV too low on average. Works between other compounds, and the distance, are unchecked. About a fifth of the library was added after this comparison: most of its magnets, ordered alloys and semimetals, every crystal of over 24 atoms, and those with Pr, Nd or a noble gas.", "properties": {"work of separation": {"bar": "missed, with an error in a change of 1.18 J/m², against a bar of 0.45 and 1.44 for predicting no change", "least_change_taken_as_resolved": "1.45 J/m²"}, "contact potential": {"bar": "missed, with an error in a change of 0.41 eV, against a bar of 0.30 and 0.82 for predicting no change", "least_change_taken_as_resolved": "0.45 eV"}}}, "warnings": ["Only those faces of Ru₄Si₃ that have small cells were tried, so it may have one of lower energy.", "Nothing tests how far the two crystals would react in time, or whether this interface could be grown. Other faces, endings or oxygen contents can give very different values."], "substrate": {"formula": "Ni3S2", "space_group": "R32", "lattice_lengths_A": [5.659, 5.659, 7.032], "face": "(10-11)", "cells_in_the_ending": 1, "outer_planes_before_relaxing": "NiS, Ni at 1.0 Å, NiS at 2.0 Å", "on_the_relaxed_bare_face": "each element's outermost atom lies at a depth of 0.0 Å for S and 0.1 Å for Ni", "bare_work_function_eV": 4.7}, "film": {"formula": "Ru4Si3", "space_group": "Pnma", "lattice_lengths_A": [5.172, 4.007, 17.111], "face": "(001)", "cells_in_the_ending": 1, "outer_planes_before_relaxing": "RuSi, Ru at 1.0 Å, Si at 1.5 Å, Ru at 2.3 Å", "on_the_relaxed_bare_face": "each element's outermost atom lies at a depth of 0.0 Å for Si and 0.1 Å for Ru", "note": "The lattice lengths are the unstrained crystal's, and the bare levels the strained film's.", "bare_work_function_eV": 4.56}, "fit": "3 cells of Ru₄Si₃(001) on 4 of Ni₃S₂(10-11), with [010] along [1-10-1], in 64.7 Å² and 144 atoms; the film is strained by +3.7% and +0.3% in the plane and −1.8% along its normal", "values": {"work_of_separation_J_per_m2": 2.54, "shortest_distance_across_A": 2.26, "contact_potential_eV": -0.14}, "standard_errors": {"work_of_separation_J_per_m2": 0.04, "contact_potential_eV": 0.03, "shortest_distance_across_A": 0.01}, "definitions": {"work_of_separation_J_per_m2": "The energy to part the interface into two relaxed slabs, with the film still strained.", "shortest_distance_across_A": "The shortest distance between an atom of the substrate and one of the film.", "contact_potential_eV": "The film's work function less the substrate's, on the bare faces that join.", "standard_errors": "Rough allowances for tied endings, a field in a slab, charge in r²SCAN's bands or a semimetal's gap on the k-mesh. They aren't statistical, and leave out the method's own error."}, "search": ["the learned potential PET-MAD, with D3's dispersion, relaxed 48 placings of 3 pairs of endings, and has a work of separation of 2.79 J/m² for this one", "Ni₃S₂ ends, before relaxing and in one cell of its face, in NiS, Ni at 1.0 Å, NiS at 2.0 Å", "Ru₄Si₃ ends, before relaxing and in one cell of its face, in RuSi, Ru at 1.0 Å, Si at 1.5 Å, Ru at 2.3 Å"], "other_endings": ["in the same DFT with Ru₄Si₃ ending in RuSi, RuSi at 1.1 Å, RuSi at 2.4 Å, which ranks 0.08 J/m² behind: contact potential −0.07 eV and work of separation 2.46 J/m², with a bare work function of 4.63 eV for Ru₄Si₃ and Si–S nearest across (its joined cell's furthest atom, of Ni, moved 0.79 Å)", "in the same DFT with Ru₄Si₃ ending in RuSi, RuSi at 1.3 Å, RuSi at 2.4 Å, which ranks 0.10 J/m² behind: contact potential −0.05 eV and work of separation 2.43 J/m², with a bare work function of 4.65 eV for Ru₄Si₃ and Si–S nearest across (its joined cell's furthest atom, of Ni, moved 0.85 Å)", "another pair of endings ties with the first, in this ranking or in the potential's alone, so its values could have come first"], "bonding": "shortest distance across 2.26 Å (Si–S, the film's atom first); contacts within 1.17 times their covalent radii and 0.7 Å of both atoms' shortest: Si–S 3.1 per nm² at 2.26–2.49 Å, Ru–S 4.6 per nm² at 2.29–2.38 Å, Si–Ni 7.7 per nm² at 2.35–2.70 Å, Ru–Ni 17.0 per nm² at 2.60–2.82 Å", "structure": {"cell_A": [[4.021, 0.0, 0.0], [0.156, 16.085, 0.0], [0.0, 0.0, 40.32]], "symbols": "Ni S Ni S Ni Ni S Ni S Ni Ni S Ni S Ni Ni S Ni S Ni Ni S Ni S Ni Ni S Ni S Ni Ni S Ni S Ni Ni S Ni S Ni Ni S Ni S Ni Ni S Ni S Ni Ni S Ni S Ni Ni S Ni S Ni Si Ru Ru Si Si Ru Ru Si Ru Ru Si Ru Ru Si Si Ru Ru Si Si Ru Ru Si Ru Ru Si Ru Ru Si Si Ru Ru Si Si Ru Ru Si Ru Ru Si Ru Ru Si Si Ru Ru Si Si Ru Ru Si Ru Ru Si Ru Ru Si Si Ru Ru Si Si Ru Ru Si Ru Ru Si Ru Ru Si Si Ru Ru Si Si Ru Ru Si Ru Ru Si Ru Ru Si", "substrate_atoms": 60, "positions_from_the_learned_potential_A": [[3.02, 0.22, 6.74], [1.02, 1.05, 6.6], [1.1, 3.07, 7.6], [3.12, 3.1, 8.63], [0.12, 1.11, 8.69], [3.05, 0.04, 10.63], [1.07, 1.04, 10.67], [1.09, 3.03, 11.65], [3.08, 3.04, 12.6], [0.04, 1.05, 12.65], [3.03, 0.08, 14.64], [1.03, 1.02, 14.6], [0.94, 2.89, 15.77], [2.92, 3.03, 16.62], [3.78, 0.97, 17.37], [3.05, 4.24, 6.74], [1.05, 5.07, 6.6], [1.14, 7.09, 7.6], [3.16, 7.12, 8.63], [0.16, 5.13, 8.69], [3.09, 4.07, 10.63], [1.11, 5.06, 10.67], [1.13, 7.05, 11.65], [3.12, 7.07, 12.63], [0.05, 5.06, 12.67], [2.96, 3.97, 14.59], [0.96, 4.93, 14.67], [1.01, 6.93, 15.6], [2.97, 6.87, 16.51], [3.94, 4.97, 16.71], [3.09, 8.26, 6.74], [1.09, 9.09, 6.6], [1.18, 11.11, 7.6], [3.2, 11.14, 8.63], [0.2, 9.15, 8.69], [3.13, 8.09, 10.63], [1.14, 9.08, 10.67], [1.17, 11.08, 11.65], [3.17, 11.1, 12.66], [0.1, 9.09, 12.68], [3.02, 8.03, 14.61], [1.03, 9.02, 14.72], [1.16, 10.99, 15.81], [3.18, 11.01, 16.64], [4.02, 8.91, 16.77], [3.13, 12.28, 6.74], [1.13, 13.11, 6.6], [1.21, 15.14, 7.6], [3.24, 15.16, 8.63], [0.24, 13.17, 8.69], [3.17, 12.11, 10.63], [1.18, 13.11, 10.67], [1.21, 15.1, 11.65], [3.22, 15.12, 12.63], [0.16, 13.11, 12.7], [3.13, 12.07, 14.68], [1.13, 13.06, 14.72], [1.17, 15.16, 15.75], [3.18, 15.09, 16.52], [0.15, 13.08, 16.79], [3.94, 14.47, 33.72], [3.92, 11.63, 33.7], [1.93, 13.6, 32.66], [1.9, 10.71, 32.79], [3.92, 12.53, 31.53], [3.96, 15.3, 31.41], [1.91, 11.73, 30.49], [1.94, 14.58, 30.21], [3.94, 13.44, 29.33], [3.91, 10.76, 28.85], [1.91, 11.97, 28.06], [1.93, 14.42, 27.66], [3.93, 12.58, 26.68], [3.95, 15.25, 26.64], [1.93, 13.43, 25.45], [1.9, 10.86, 25.42], [3.94, 14.36, 24.37], [3.92, 11.8, 24.34], [1.9, 9.99, 23.18], [1.91, 12.63, 23.14], [3.92, 10.81, 22.15], [3.93, 13.24, 21.76], [1.92, 14.47, 21.02], [1.91, 11.82, 20.49], [3.95, 10.63, 19.72], [3.89, 13.62, 19.37], [1.99, 10.08, 18.34], [1.87, 12.87, 18.41], [3.83, 3.74, 33.72], [3.81, 0.91, 33.7], [1.82, 2.88, 32.66], [1.95, 16.07, 32.79], [3.82, 1.8, 31.53], [3.85, 4.58, 31.41], [1.8, 1.01, 30.49], [1.83, 3.86, 30.21], [3.83, 2.72, 29.33], [3.8, 0.04, 28.85], [1.81, 1.24, 28.06], [1.83, 3.69, 27.66], [3.83, 1.86, 26.68], [3.85, 4.52, 26.64], [1.82, 2.7, 25.45], [1.8, 0.14, 25.42], [3.84, 3.64, 24.37], [3.81, 1.07, 24.34], [1.94, 15.34, 23.2], [1.8, 1.92, 23.15], [3.79, 0.08, 22.18], [3.82, 2.56, 21.83], [1.83, 3.74, 20.97], [1.78, 1.03, 20.61], [3.93, 16.01, 19.71], [3.82, 2.67, 19.45], [1.95, 15.44, 18.4], [1.75, 1.83, 18.44], [3.89, 9.11, 33.72], [3.87, 6.27, 33.7], [1.88, 8.24, 32.66], [1.85, 5.35, 32.79], [3.87, 7.16, 31.53], [3.9, 9.94, 31.41], [1.85, 6.37, 30.49], [1.89, 9.22, 30.21], [3.88, 8.08, 29.33], [3.86, 5.4, 28.85], [1.86, 6.61, 28.06], [1.88, 9.05, 27.66], [3.88, 7.22, 26.68], [3.9, 9.89, 26.64], [1.87, 8.06, 25.45], [1.85, 5.5, 25.42], [3.89, 9.0, 24.37], [3.86, 6.43, 24.34], [1.85, 4.68, 23.15], [1.86, 7.27, 23.11], [3.86, 5.44, 22.08], [3.9, 7.87, 21.74], [1.91, 9.12, 20.98], [1.87, 6.4, 20.3], [3.89, 5.14, 19.56], [3.93, 8.29, 19.36], [1.91, 4.3, 18.32], [1.9, 7.69, 18.33]], "relaxed_positions_A": [[3.02, 0.22, 6.74], [1.02, 1.05, 6.6], [1.1, 3.07, 7.6], [3.12, 3.1, 8.63], [0.12, 1.11, 8.69], [3.05, 0.04, 10.63], [1.07, 1.04, 10.67], [1.09, 3.03, 11.65], [3.09, 3.04, 12.61], [0.05, 1.05, 12.65], [3.03, 0.07, 14.64], [1.02, 1.02, 14.61], [0.94, 2.9, 15.77], [2.92, 3.03, 16.61], [3.79, 1.02, 17.43], [3.05, 4.24, 6.74], [1.05, 5.07, 6.6], [1.14, 7.09, 7.6], [3.16, 7.12, 8.63], [0.16, 5.13, 8.69], [3.09, 4.07, 10.63], [1.11, 5.06, 10.67], [1.13, 7.05, 11.65], [3.13, 7.07, 12.64], [0.06, 5.06, 12.66], [2.97, 3.97, 14.6], [0.97, 4.94, 14.66], [1.0, 6.92, 15.65], [2.97, 6.86, 16.53], [3.93, 4.97, 16.73], [3.09, 8.26, 6.74], [1.09, 9.09, 6.6], [1.18, 11.11, 7.6], [3.2, 11.14, 8.63], [0.2, 9.15, 8.69], [3.13, 8.09, 10.63], [1.14, 9.08, 10.67], [1.17, 11.08, 11.65], [3.17, 11.1, 12.66], [0.11, 9.1, 12.69], [3.02, 8.03, 14.64], [1.02, 9.01, 14.73], [1.17, 10.99, 15.84], [3.21, 11.04, 16.65], [4.03, 8.89, 16.82], [3.13, 12.28, 6.74], [1.13, 13.11, 6.6], [1.21, 15.14, 7.6], [3.24, 15.16, 8.63], [0.24, 13.17, 8.69], [3.17, 12.11, 10.63], [1.18, 13.11, 10.67], [1.21, 15.1, 11.65], [3.22, 15.11, 12.63], [0.17, 13.1, 12.7], [3.15, 12.06, 14.69], [1.15, 13.07, 14.72], [1.18, 15.19, 15.77], [3.21, 15.13, 16.53], [0.19, 13.1, 16.79], [3.94, 14.51, 33.78], [3.92, 11.67, 33.76], [1.93, 13.64, 32.71], [1.91, 10.76, 32.85], [3.93, 12.57, 31.59], [3.96, 15.35, 31.47], [1.91, 11.77, 30.55], [1.94, 14.63, 30.27], [3.94, 13.49, 29.39], [3.91, 10.81, 28.91], [1.92, 12.01, 28.12], [1.94, 14.46, 27.72], [3.94, 12.63, 26.74], [3.95, 15.29, 26.7], [1.93, 13.47, 25.51], [1.9, 10.9, 25.47], [3.95, 14.4, 24.43], [3.92, 11.84, 24.4], [1.91, 10.01, 23.23], [1.93, 12.67, 23.19], [3.93, 10.84, 22.19], [3.93, 13.26, 21.77], [1.92, 14.51, 21.06], [1.92, 11.84, 20.52], [3.96, 10.64, 19.77], [3.89, 13.65, 19.38], [2.0, 10.11, 18.35], [1.87, 12.88, 18.42], [3.84, 3.79, 33.78], [3.82, 0.95, 33.76], [1.83, 2.92, 32.71], [1.96, 16.12, 32.85], [3.82, 1.85, 31.59], [3.86, 4.62, 31.47], [1.81, 1.05, 30.55], [1.84, 3.9, 30.27], [3.84, 2.76, 29.39], [3.81, 0.08, 28.91], [1.81, 1.29, 28.12], [1.83, 3.73, 27.72], [3.83, 1.9, 26.74], [3.85, 4.57, 26.7], [1.83, 2.75, 25.51], [1.8, 0.18, 25.47], [3.84, 3.68, 24.43], [3.82, 1.12, 24.4], [1.94, 15.36, 23.26], [1.81, 1.96, 23.2], [3.8, 0.11, 22.23], [3.83, 2.56, 21.87], [1.84, 3.77, 21.02], [1.8, 1.05, 20.64], [3.93, 16.02, 19.75], [3.82, 2.69, 19.51], [1.91, 15.46, 18.42], [1.75, 1.86, 18.47], [3.89, 9.15, 33.78], [3.87, 6.31, 33.76], [1.88, 8.28, 32.71], [1.85, 5.39, 32.85], [3.88, 7.21, 31.59], [3.91, 9.99, 31.47], [1.86, 6.41, 30.55], [1.89, 9.26, 30.27], [3.89, 8.13, 29.39], [3.86, 5.44, 28.91], [1.86, 6.65, 28.12], [1.89, 9.1, 27.72], [3.88, 7.27, 26.74], [3.9, 9.93, 26.7], [1.88, 8.11, 25.51], [1.85, 5.54, 25.47], [3.9, 9.04, 24.43], [3.87, 6.48, 24.4], [1.86, 4.71, 23.21], [1.87, 7.31, 23.16], [3.87, 5.48, 22.13], [3.91, 7.86, 21.73], [1.92, 9.15, 21.02], [1.89, 6.44, 20.34], [3.92, 5.14, 19.6], [3.95, 8.34, 19.36], [1.94, 4.32, 18.34], [1.91, 7.71, 18.34]], "largest_force_eV_per_A": 0.022}, "run_times": ["structure search with the learned potential PET-MAD and D3 (144 atoms): 319 s on 16 vCPUs (AMD EPYC).", "r²SCAN+rVV10 relaxation of a slab in our DFT code, 7 runs (60 to 144 atoms): 91 to 566 s each on 16 vCPUs (AMD EPYC).", "r²SCAN+rVV10 single point of a slab in our DFT code, 7 runs (60 to 144 atoms): 63 to 305 s each on 16 vCPUs (AMD EPYC)."]}